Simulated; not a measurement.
{"property": "adsorption energy", "adsorbate": "F2", "adsorbate_name": "fluorine", "adsorbate_formula": "F2", "surface": "bare NiAl(110)", "series": ["Adsorption of the halogens on bare NiAl(110), changing the halogen", "Adsorption of fluorinating gases on bare NiAl(110), changing the gas", "Adsorption of F2 on bare silicides and aluminides, changing the compound"], "definition": "The energy of the slab with one adsorbate, less those of the relaxed clean slab and the free adsorbate, so that a negative one means binding. It has no zero-point, thermal or spin–orbit term.", "method": "Plane-wave PAW DFT, with a dipole correction and Gaussian smearing of 0.2 eV, extrapolated to none. r²SCAN+rVV10 relaxed the slabs at a cutoff of 570 eV with a shifted 2×2 mesh, and their energies are single points with a Γ-centred 3×3 mesh. rev-vdW-DF2, vdW-DF2 and RPBE each relaxed the lowest structure and its references again, with no search of its own (so a looser form may be lower in it) and with the slab scaled to its own lattice, at 510 eV (570 for vdW-DF2). The free adsorbate is in a box, at Γ with 0.01 eV of smearing. The DFT code's cutoffs are the middle of a smooth edge, and its single points have its search for lower electronic states. The slab's runs have no spin.", "slab": "The slab was cut from the bulk crystal, with 4 atomic layers. The lowest 2 are held at the bulk's places. Its cell has 32 Ni and 32 Al, and one adsorbate on one side, which is 1.08 per nm².", "search": "The learned potential PET-MAD with D3 and another learned potential proposed poses from 208 starts and 24 further moves. DFT took a few steps in 7 trials, and went on to relax 5. The search was for the whole molecule, and didn't look for its reactions, whose products may lie much lower. Starts were put in contact, so a barrier may lie between the gas and a structure here.", "known_errors": "Against 21 measured energies of atoms, CH₃, CO and NO on late transition metals, most at a higher coverage than ours, r²SCAN+rVV10 failed our check. It missed them by 0.55 eV on average (23% of their mean), always binding too strongly, and changes between like cases by 0.14 eV (38%). The other methods' errors in the energies were 20% in rev-vdW-DF2, 8% in vdW-DF2 and 8% in RPBE. For CO and NO alone r²SCAN+rVV10's error was 51%, and it put CO on another site on 4 of 5 metals where it is measured on top. None of those adsorbates had F. Against the RPA on its own structures, on Cu, Ru, Mo and TiN, r²SCAN+rVV10 bound molecules more strongly by 0.42 eV on average (44%, in 38 cases), and atoms and radicals by 0.45 eV (12%, in 17). rev-vdW-DF2 did so by 21% and 13%. In 70 random cases, two searches that were at least as thorough as this one differed by over 0.05 eV in five (by up to 1.2 eV, or about 50%), and in a sixth only one of them found a minimum with the molecule whole. So a lower structure is missed in a few per cent or more. In 25 cases, 1.3 to 2 times the area moved the energy by 0.02 eV on average (1%), and 0.19 at most. On ten metallic faces two more held layers moved CO's and O's energies by 0.06 eV on average (2%), and by 0.13 at most.", "outcome": "No start stayed whole when DFT relaxed it, even one that began with no bond to the surface, so there is no value for the whole adsorbate. The rest is for the lowest product of those starts or of the same at other sites, which needn't be the lowest that there is.", "energy_of_that_product_eV": {"r²SCAN+rVV10": -7.71, "rev-vdW-DF2": -7.46, "vdW-DF2": -7.7, "RPBE": -6.82}, "agreement": "The 4 functionals agree on the sign. They span 0.89 eV, or 12% of r²SCAN+rVV10's value.", "in_r²SCAN+rVV10": {"geometry": {"about": "A bond here is a distance within 0.4 Å of the sum of two covalent radii, or 0.3 Å with H.", "binding": "It is split into 2 × F (bonded to the surface's Al). Within the adsorbate 1 F–F bond opened.", "bonds_to_the_surface": {"adsorbate F to surface Al": {"ang": [1.86, 1.87, 1.93, 1.93], "bond_index_ICOBI": [0.34, 0.34, 0.29, 0.29]}}, "height_of_its_lowest_F_over_the_outermost_Al_and_Ni_ang": 1.55, "largest_move_in_the_slab_but_for_H_ang": {"Al": 0.25}, "shortest_distance_to_its_periodic_images_ang": 8.56}, "rVV10's_term_within_the_whole_eV": -0.12, "bader_charges_e": {"net_on_the_adsorbate's_atoms": -1.91, "at_its_closest_bonds_before_and_after": {"adsorbate F": [0.0, -0.95], "surface Al": [1.51, 2.03]}}, "dipole_of_the_free_adsorbate_debye": 0.0, "work_function_clean_and_covered_eV": [4.87, 4.96], "other_relaxed_structures": [{"binding": "It is split into 2 × F (bonded to the surface's Al). Within the adsorbate 1 F–F bond opened.", "energy_from_the_same_zero_eV": -7.67}], "structure": {"about": "In Å, from the slab's nearest atom, with z along the outward normal.", "cell_ang": [[11.43, 0.0, 0.0], [-5.715, 8.082, 0.0], [0.0, 0.0, 23.0]], "adsorbate": ["F 1.42 0.01 1.21", "F -1.41 -0.01 1.21"], "nearest_atoms_of_the_slab": ["Al 0.00 0.00 0.00", "Al 2.80 0.00 -0.13", "Al -2.81 0.00 -0.13", "Ni -1.40 -2.11 -0.52", "Ni 1.40 2.11 -0.52", "Ni 1.40 -2.11 -0.52", "Ni -1.40 2.11 -0.52", "Ni -1.41 0.00 -2.26", "Ni 1.41 0.00 -2.26", "Ni 4.25 1.99 -0.46", "Ni -4.25 -1.99 -0.46", "Ni 4.25 -1.99 -0.46", "Ni -4.25 1.99 -0.46"]}}, "as_the_other_functionals_relaxed_it": {"rev-vdW-DF2": {"lattice_longer_by_percent": 0.8, "bond_from_its_F_to_Al_ang": 1.88}, "vdW-DF2": {"lattice_longer_by_percent": 2.8, "bond_from_its_F_to_Al_ang": 1.89}, "RPBE": {"lattice_longer_by_percent": 2.1, "bond_from_its_F_to_Al_ang": 1.91}}, "orbital_levels_from_the_vacuum_eV": {"about": "An empty level within 1.2 eV of the vacuum is left out.", "r²SCAN+rVV10": {"free_adsorbate": {"highest_filled": -9.88, "lowest_empty": -5.14}}}, "runs_below": "They are those on the slab with its adsorbate, and any that ran out of memory. The references' had like inputs, and are left out with their warnings. The first steps were stopped after six on purpose, which the DFT code can call a failure.", "run_times": ["relaxations with a learned potential, and not DFT (66 atoms): 17 s on one shared H100.", "search for poses with the learned potential PET-MAD-S 1.6.0 and D3 (66 atoms): 373 s on 16 vCPUs (AMD EPYC).", "r²SCAN+rVV10 first steps from several poses in the DFT code, 2 runs (66 atoms): 278 to 448 s each on 8 vCPUs (Intel Xeon).", "r²SCAN+rVV10 relaxation, 2 runs (66 atoms): 57 to 355 s each on 8 vCPUs (AMD EPYC, Intel Xeon).", "r²SCAN+rVV10 single point, 2 runs (66 atoms): 224 to 353 s each on 8 vCPUs (AMD EPYC).", "rev-vdW-DF2 relaxation (66 atoms): 99 s on 8 vCPUs (Intel Xeon).", "rev-vdW-DF2 single point (66 atoms): 39 s on 8 vCPUs (AMD EPYC).", "vdW-DF2 relaxation (66 atoms): 63 s on 8 vCPUs (AMD EPYC).", "vdW-DF2 single point (66 atoms): 164 s on 8 vCPUs (Intel Xeon).", "RPBE relaxation (66 atoms): 36 s on 8 vCPUs (AMD EPYC).", "RPBE single point (66 atoms): 87 s on 8 vCPUs (Intel Xeon)."]}